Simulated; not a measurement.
{"step": "N2H4* → NH2NH* + H*", "covered_by": "C6H6*, 2 in the cell, or 1.1 a nm²", "abbreviations": {"C6H6": "benzene, C6H6"}, "face": "Mo(110)", "about": "Part of a network of reactions for the thermal atomic layer deposition of Mo on itself. The slab was cut from the crystal at rev-vdW-DF2's lattice (a = 3.149 Å), and is 6.7 Å thick, with its lowest 50% of atoms held. In rev-vdW-DF2's tests of this slab with Cl, CO and an adatom, a finer k-mesh than the energies' moved an energy of adsorption by up to 0.03 eV (1.5%), a wider cell (where the site was the same) by 0.02 eV (0.8%), and more held layers by 0.02 eV (0.9%), where the percentages are of those energies' mean size. ", "method": "Plane-wave PAW DFT in our DFT code. rev-vdW-DF2 made the structures and vibrations, from starts that learned potentials proposed, and r²SCAN+rVV10, optB88-vdW and RPBE are single points on those structures. optB88-vdW is close kin to rev-vdW-DF2, so their agreement shows little. RPBE has no dispersion, so it binds large fragments too weakly, to the slab and to each other. A star marks what is adsorbed. Energies are electronic, with no zero-point energy unless they say so. PET-MAD ran with D3 dispersion. The slab is Mo100, with its lowest 50 atoms held, in a cell of 1.75 nm² by 22.5 Å, with a dipole correction. Its k-mesh is 2×2 shifted for structures and 3×3 for energies, which are extrapolated from a Gaussian smearing of 0.2 eV. Each energy had a search for lower electronic states. rev-vdW-DF2's also tested for a magnet, and the other methods have spin only where it found one. In a bond or a structure the slab's atoms are marked (s) and the layer's (l), and z is from the slab's highest atom under the layer alone. Atoms count as bonded within 1.22 times the sum of their covalent radii plus 0.1 Å, and hollows of different stacking aren't told apart. Wavenumbers are with the slab held still, so by the reduced mass the stretch of a bond to one of its atoms is too low, by up to about half where that atom is much the lighter. The layer is held still too, so the stretch of a heavy atom's bond to one of its light atoms can be several times too low. The layer's copies are spectators, and whatever the equation names is added to them. Every structure has that same count, which stay whole on the slab but are arranged anew, and its energy is taken against the layer alone, as its own search arranged it, which needn't be the lowest way. What is added can squeeze the spectators into the rest of a small cell, which can cost more than on a wide face at this coverage. Only a metal atom that is added, bare or in a complex, may bond to spectators, and not if one of its ligands is their like. Any other bond to one counts as another species, and so as another step. Whether such a layer would form, or last at a process's temperature, isn't tested here. Each reactant and product is at its lowest found, in a cell of its own with the whole layer.", "the_layer_alone_in_rev-vdW-DF2": {"copies_by_their_bonds": {"C to 1 Mo (×3); C to 2 Mo (×2); C to 3 Mo": 2}}, "search": "The learned potential PET-MAD began 18 scans and 40 guesses with the bonds half made, tried tops in 96 further arrangements of the spectators, and refined the lowest. DFT tried 3 of its lowest paths, and a lower one may exist. Moves between sites, of the spectators too, are taken to be faster than the step.", "known_errors": ["Against 15 barriers of small molecules on Ru, Rh, Ir and NiAl, derived from measurements (three are those of functionals that match molecular beams, one of them RPBE), the mean absolute error was 0.41 eV (46% of the mean size) in rev-vdW-DF2, 0.50 (55%) in r²SCAN+rVV10, 0.35 (39%) in optB88-vdW and 0.16 (18%) in RPBE. On average rev-vdW-DF2 put the 7 from the gas 0.56 eV (77%) too low, the 5 splittings on the surface 0.29 eV (31%) too low and the 3 recombinations 0.28 eV (22%) too high. In rev-vdW-DF2, 29 differences between them of over 0.2 eV (0.87 on average) were 58% off, and 86% had the right sign. So rev-vdW-DF2 missed our pass mark (0.2 eV and 25%, with differences under 50% off and 85% right in sign). RPBE met it. Trends between faces are barely tested. No measured case had a halogen, a precursor or a large ligand, or was on Mo or a silicide.", "That check is of clean faces. Among spectators only two values were checked, water's binding among O on Ru and CO's barrier to burning among O on Rh (with 0.44 of a layer, against the measured 0.5), and the mean absolute error was 0.18 eV (20% of the mean size) in rev-vdW-DF2, 0.33 (37%) in r²SCAN+rVV10, 0.18 (21%) in optB88-vdW and 0.27 (30%) in RPBE. These are too few for a pass.", "A lower arrangement may exist. A fragment that is no step's reactant has seldom had such a start.", "Of 161 random states and tops on covered faces, a search twice as long from another seed found one lower by over 0.1 eV for 29 (18%), by 1.12 eV at most, and only a higher one for 25. It found one for 1 of the 2 that had none.", "In 14 random cases with no spin in the narrower cells, VASP's r²SCAN+rVV10 gave the saddles' heights over their two ends within 0.008 eV of this program's on average (1.0% of their mean size), and 0.04 eV at worst."], "outcome": "The top is a saddle that was converged on DFT's forces, with a negative curvature along its mode. DFT relaxations from its two sides gave the structures before and after it. Those could stop at 0.05 eV/Å, so either may be a shelf and no true minimum.", "top_above_the_reactants_eV": {"covered": {"rev-vdW-DF2": 0.46, "r²SCAN+rVV10": 0.45, "optB88-vdW": 0.51, "RPBE": 0.57, "range": "0.12 eV, 24% of their mean size (0.06 eV without RPBE)"}, "clean": {"rev-vdW-DF2": 0.58, "r²SCAN+rVV10": 0.59, "optB88-vdW": 0.63, "RPBE": 0.69}}, "top_above_the_free_molecule_eV": {"covered": {"rev-vdW-DF2": -1.06, "r²SCAN+rVV10": -1.17, "optB88-vdW": -0.99, "RPBE": -0.06, "range": "1.11 eV, 135% of their mean size (0.18 eV without RPBE)", "signs": "agree"}, "clean": {"rev-vdW-DF2": -1.15, "r²SCAN+rVV10": -1.29, "optB88-vdW": -1.09, "RPBE": -0.22}}, "top_above_the_products_eV": {"covered": {"rev-vdW-DF2": 1.85, "r²SCAN+rVV10": 1.95, "optB88-vdW": 1.89, "RPBE": 1.84, "range": "0.11 eV, 6% of their mean size (0.10 eV without RPBE)"}, "clean": {"rev-vdW-DF2": 1.83, "r²SCAN+rVV10": 1.93, "optB88-vdW": 1.87, "RPBE": 1.81}}, "reaction_energy_eV": {"covered": {"rev-vdW-DF2": -1.4, "r²SCAN+rVV10": -1.5, "optB88-vdW": -1.38, "RPBE": -1.27, "range": "0.23 eV, 17% of their mean size (0.12 eV without RPBE)", "signs": "agree"}, "clean": {"rev-vdW-DF2": -1.25, "r²SCAN+rVV10": -1.34, "optB88-vdW": -1.24, "RPBE": -1.12}}, "rise_of_the_top_from_the_clean_face_eV": {"rev-vdW-DF2": 0.1, "r²SCAN+rVV10": 0.12, "optB88-vdW": 0.1, "RPBE": 0.16, "range": "0.06 eV, 50% of their mean size (0.02 eV without RPBE)", "signs": "agree"}, "rates": {"about": "By transition-state theory, at kT/h over the highest in free energy of the top and the two sides, with no tunnelling, diffusion or count of equivalent paths. Where two fragments meet, a constant is per site, and is to be multiplied by both coverages. The adsorbate's atoms vibrate harmonically on a rigid slab, with imaginary modes and those under 50 cm⁻¹ raised to that, which understates the entropy of what is loosely bound. They leave out the layer's own vibrations and the entropy of its arrangements.", "°C": [200, 300, 400], "forward": {"rev-vdW-DF2_zero_point_change_to_the_top_eV": -0.17, "rev-vdW-DF2_prefactor_over_the_top_at_300_°C_per_s": "4.1e+12", "log10_rate_constant_per_s": {"rev-vdW-DF2": [9.6, 10.1, 10.5], "r²SCAN+rVV10": [9.6, 10.2, 10.6], "optB88-vdW": [9.0, 9.7, 10.2], "RPBE": [8.4, 9.2, 9.7], "range": [1.2, 1.0, 0.9], "range_without_RPBE": [0.6, 0.5, 0.4]}}, "backward": {"rev-vdW-DF2_zero_point_change_to_the_top_eV": -0.03, "rev-vdW-DF2_prefactor_over_the_top_at_300_°C_per_s": "1.7e+13", "log10_rate_constant_per_s": {"rev-vdW-DF2": [-6.2, -2.8, -0.4], "r²SCAN+rVV10": [-7.3, -3.7, -1.1], "optB88-vdW": [-6.6, -3.1, -0.6], "RPBE": [-6.1, -2.6, -0.2], "range": [1.2, 1.1, 0.9], "range_without_RPBE": [1.1, 0.9, 0.7]}}, "from_the_gas": {"about": "Of an ideal gas that is trapped at every collision, and then either leaves or takes this step, on 15 sites a nm². It assumes a free way to where the path begins, which may be a ready hole in the layer, so the real chance may be orders of magnitude lower.", "collisions_per_site_and_s_at_10_Pa": [14000.0, 13000.0, 12000.0], "log10_chance_per_collision_if_the_way_in_is_free": {"rev-vdW-DF2": [0.0, 0.0, 0.0], "r²SCAN+rVV10": [0.0, 0.0, 0.0], "optB88-vdW": [0.0, 0.0, 0.0], "RPBE": [-2.7, -2.9, -3.1], "range": [2.7, 2.9, 3.1], "range_without_RPBE": [0.0, 0.0, 0.0]}}}, "in_rev-vdW-DF2": {"apart": {"N2H4*": "N to 1 Mo (×2)", "H*": "H to 3 Mo", "NH2NH*": "N to 2 Mo; N to 1 Mo"}, "along_the_path": {"before": {"eV_against_the_top_on_the_structures_mesh": -0.5, "parting_N1–H3_Å": 1.03, "bonded": "N to 1 Mo (×2)"}, "top": {"eV_against_the_top_on_the_structures_mesh": 0.0, "parting_N1–H3_Å": 1.3, "bonded": "N to 2 Mo; H to 1 Mo; N to 1 Mo"}, "after": {"eV_against_the_top_on_the_structures_mesh": -1.84, "parting_N1–H3_Å": 2.89, "bonded": "N to 2 Mo; H to 3 Mo; N to 1 Mo"}}, "at_the_top": {"bonds_to_the_slab_Å": {"N1–Mo(s)": [2.24, 2.46], "H3–Mo(s)": [1.91], "N4–Mo(s)": [2.28]}, "own_bonds_Å": {"N1–H2": 1.03, "N1–H3": 1.3, "N1–N4": 1.47, "N4–H5": 1.03, "N4–H6": 1.03}, "bader_charge_e": -0.33, "bader_charges_e": {"N1": -0.75, "H2": 0.36, "H3": 0.06, "N4": -0.75, "H5": 0.36, "H6": 0.38}, "work_function_eV": {"the_layer_alone": 4.02, "with_it": 3.59}, "wavenumbers_cm-1": "1201i 140 189 256 328 421 535 741 833 963 1023 1195 1256 1517 1555 3220 3255 3359", "to_the_nearest_spectators_Å": ["H6–H(l) 3.49", "H6–H(l) 4.17"], "structure_Å": "N1 0.00 0.00 1.76; H2 -0.05 0.59 2.61; H3 1.24 -0.34 1.59; N4 -0.39 -1.39 2.04; H5 0.26 -1.84 2.70; H6 -1.35 -1.38 2.42; Mo(s) -1.20 0.57 -0.04; Mo(s) 1.52 0.47 -0.12; Mo(s) -0.27 -2.14 -0.11; H(l) -4.18 0.64 2.11; H(l) -3.96 -4.62 2.59"}}, "notes": ["Some of the clean face's values are from a cell of another width."], "doubts": ["The barrier to getting through the layer from the gas has no estimate here, and may be what limits this step."], "run_times": ["a search for a fragment's layers with the learned potential PET-MAD (172 atoms): 2,164 s on 16 vCPUs (Intel Xeon).", "anneals by molecular dynamics, and relaxations with a learned potential, and not DFT (124 atoms): 101 s on one shared H100.", "relaxations with a learned potential, and not DFT (124 atoms): 2 s on one shared H100.", "rev-vdW-DF2 relaxation of a slab in our DFT code, 4 runs (124 atoms): 256 to 274 s each on 16 vCPUs (AMD EPYC).", "rev-vdW-DF2 single point on a slab in our DFT code, with a search for lower electronic states, 4 runs (124 to 130 atoms): 50 to 612 s each on 16 vCPUs (AMD EPYC, Intel Xeon).", "a search for a fragment's poses with the learned potential PET-MAD (106 atoms): 119 s on 16 vCPUs (AMD EPYC).", "a search for a step's saddles with the learned potential PET-MAD, 2 runs (106 to 130 atoms): 512 to 1,307 s each on 16 vCPUs (AMD EPYC).", "a search for a fragment's poses among spectators with the learned potential PET-MAD (130 atoms): 373 s on 16 vCPUs (AMD EPYC).", "rev-vdW-DF2 search for a saddle and its ends in our DFT code, with the learned potential PET-MAD choosing the steps (130 atoms): 5,520 s on 16 vCPUs (Intel Xeon).", "r²SCAN+rVV10 single point on a slab in our DFT code, with a search for lower electronic states, 2 runs (124 to 130 atoms): 236 to 372 s each on 16 vCPUs (AMD EPYC).", "optB88-vdW single point on a slab in our DFT code, with a search for lower electronic states, 2 runs (124 to 130 atoms): 100 to 141 s each on 16 vCPUs (AMD EPYC).", "RPBE single point on a slab in our DFT code, with a search for lower electronic states, 2 runs (124 to 130 atoms): 72 to 345 s each on 16 vCPUs (AMD EPYC, Intel Xeon).", "rev-vdW-DF2 force constants of an adsorbate by finite differences in our DFT code (130 atoms): 2,433 s on 16 vCPUs (Intel Xeon)."]}